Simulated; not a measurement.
{"formula": "BaIr4S8", "space_group": "C2/m", "property": "electric field gradients and quadrupole couplings", "method": {"name": "r²SCAN", "program": "dft", "known_error": "These runs use's own PAW data, which differ from the ground state's."}, "notes": ["The gradients are for atoms at rest. Vzz is the tensor's principal value of largest size. A coupling is the size of eQVzz/h, for the isotope's tabulated quadrupole moment Q (Stone, IAEA, INDC(NDS)-0833, 2021). A site's number counts its element's sites in the structure's order.", "Spin–orbit coupling is left out, which can move the gradients at and beside Ir. In our tests it moved some heavy elements' by next to nothing, and Bi's in Bi₂Se₃ by over half.", "The remaining notes are on the crystal's structure and ground state.", "The gap in r²SCAN is typically 20 to 30% too narrow, by our tests."], "caution": "Some of these results are doubtful; see the notes after them.", "values": {"sites": {"Ba": {"Vzz_1e21_V_per_m2": -19.2, "asymmetry": 0.88, "isotope": "137Ba", "quadrupole_coupling_size_MHz": 110, "highest_NQR_line_MHz": 61.6}, "Ir1": {"Vzz_1e21_V_per_m2": 5.7, "asymmetry": 0.69, "Vzz_axis": "at 87° to its shortest bond (to S)", "isotope": "191Ir", "quadrupole_coupling_size_MHz": 112, "highest_NQR_line_MHz": 60.5}, "Ir2": {"Vzz_1e21_V_per_m2": 10.5, "asymmetry": 0.61, "Vzz_axis": "at 89° to its shortest bond (to S)", "isotope": "191Ir", "quadrupole_coupling_size_MHz": 207, "highest_NQR_line_MHz": 110}, "S1": {"Vzz_1e21_V_per_m2": -12.4, "asymmetry": 0.22, "isotope": "33S", "quadrupole_coupling_size_MHz": 20.8, "highest_NQR_line_MHz": 10.5}, "S2": {"Vzz_1e21_V_per_m2": -4.9, "asymmetry": 0.12, "isotope": "33S", "quadrupole_coupling_size_MHz": 8.23, "highest_NQR_line_MHz": 4.12}, "S3": {"Vzz_1e21_V_per_m2": -5.2, "asymmetry": 0.11, "isotope": "33S", "quadrupole_coupling_size_MHz": 8.73, "highest_NQR_line_MHz": 4.37}, "S4": {"Vzz_1e21_V_per_m2": 8.53, "asymmetry": 0.01, "isotope": "33S", "quadrupole_coupling_size_MHz": 14.3, "highest_NQR_line_MHz": 7.16}}}, "structure": {"cell": {"a": 15.326, "b": 3.638, "c": 11.002, "beta": 128.4}, "sites": [["Ba", "2a", 0, 0, 0], ["Ir", "4i", 0.1324, 0, 0.4658], ["Ir", "4i", 0.3357, 0, 0.1819], ["S", "4i", 0.0477, 0, 0.761], ["S", "4i", 0.2954, 0, 0.9309], ["S", "4i", 0.3341, 0, 0.6493], ["S", "4i", 0.3949, 0, 0.4291]], "relaxed_in": "r²SCAN", "starting_structure": "a calculated one from the Alexandria database"}, "ground_state": {"method": "r²SCAN", "program": "dft", "energy_above_hull_meV_per_atom": 0, "magnetic_order": "none"}, "notes_on_the_results": {"notes": ["By Löwdin's projections in the DFT code, Ir1's d orbitals hold 7.80 electrons, and dxy + dx²−y² − (dxz + dyz)/2 − dz² is −0.08, with z along the axis of Vzz; Ir2's d orbitals hold 7.83 electrons, and dxy + dx²−y² − (dxz + dyz)/2 − dz² is −0.05, with z along the axis of Vzz. These counts move charge from anions to cations, so they compare only between sites with like neighbours, and to about 0.03 electron. A positive imbalance makes Vzz more positive, but uneven p orbitals, which aren't counted, often outweigh it.", "The gradient at Ir1 and Ir2 is less sure than the known error says.", "Where the asymmetry is near 1, Vzz's sign and axis say little."]}, "run_times": {"this_property": ["r²SCAN single point with electric field gradients (13 atoms, 180 k-points): 19 s on 4 vCPUs (Intel Xeon).", "r²SCAN single point (13 atoms, 180 k-points): 28 s on 4 vCPUs (AMD EPYC).", "Together these used 3.1 vCPU-minutes."]}}